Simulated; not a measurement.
{"film": "amorphous In–Ga–Zn oxide (In:Ga:Zn = 3:2:1)", "defect": "an oxygen vacancy", "series": "Oxygen vacancies in amorphous In–Ga–Zn oxide (In:Ga:Zn = 3:2:1), from site to site", "method": "Plane-wave PAW DFT in our DFT code, at the one k-point (¼, ¼, ¼) and at the film's own fixed lattice. r²SCAN found the structures, with the middle of a smooth cutoff at 330 eV in the searches and then at 540 eV. HSE06, DD-PBE0 and HISS are single points at those structures, at 510 eV. DD-PBE0 has 1/ε∞ = 0.267 of exact exchange, by the film's calculated ε∞, and HISS is a double range-separated hybrid. An even number of electrons was relaxed without spin, and then tested for a lower magnetic state in r²SCAN, but in the hybrids only at saddles with a narrow gap. \"HSE06, relaxed\" is no single point, but has each structure converged again in HSE06. At each charge DFT relaxed starting structures about the site, and for a full shell that stayed there a learned potential proposed more. The lowest form at the site was taken, which needn't be the lowest in the cell. Where hops were searched, it then settled, step by step, into any lower minimum that it reaches with its electrons kept, either over less than 0.2 eV or, if that minimum is no hop away, by a way no higher than its lowest hop. Values are for the settled form unless they say otherwise. A vacancy lies at that O site of the perfect film which is left over when all O are matched to those by the least movement, so it can move while trapped electrons stay on some of the same metals. An ionised one often settles at another site, and its main level then includes that move. Annealing, which wasn't done, would let an ionised one find lower sites and the glass close up further about it, and so raise its levels. A formation energy has the Fermi level at the conduction edge, counts O from ½O₂ and H from ½H₂ at rest, and has Kumagai and Oba's correction for a charge's images. A level (q/q′) is the Fermi level at which those charges tie. Levels are counted from the same method's conduction edge in the perfect cell, with its atoms at rest, so a negative one is in the gap and a positive one in the band. That edge is at Γ, from a 2×2×2 mesh. Electrons that spread over more than a quarter of the atoms are the band's, and give no value. Atoms' shares and charges, lengths and harmonic wavenumbers are r²SCAN's. A free energy adds the ideal gas and three modes for each atom that comes or goes, and no other change in the film's vibrations or edges. To see whether the glass itself had relaxed, each full shell's form was undone, with any missing O put back in the best of up to 25 holes. A form one hop away wasn't, and may include such a gain. It's the end of one of the lowest few hops, and others may end lower. In, Ga and Zn count as bonded to O within 2.65, 2.35 and 2.5 Å, and to H within 2.45, 2.2 and 2.25. A bond to O is broken or made if it passes that by 0.15 Å on both sides. Coordinates are in Å from the O, the vacant site, the H or the middle of two H.", "film's_making": "The film is modelled by 8 cubic, periodic and stoichiometric cells of 174 atoms, with no surface and no hydrogen of their own. A learned potential cooled each from a melt, at 10 K/ps from 1,900 to 700 K, at no pressure. r²SCAN relaxed the cells to zero pressure, though a cube keeps a shear stress of about 1 GPa, and aged them: it put a vacancy (neutral, and +2) or a proton at each O, or a hydride beside each metal atom, relaxed, undid that and relaxed again, and kept any form that was over 0.04 eV lower with no O–O or metal–metal bond. A wider search can still find lower ones. A sputtered or ALD film isn't made so, and its structure may differ.", "known_errors": "At 34 sites r²SCAN's search was repeated with twice the effort and another seed. Of their 60 forms, 49 kept their energy within 0.05 eV. Seven came out lower, by up to 0.4 eV (about 30% of r²SCAN's gap), and four higher, by up to 0.75. Forms in five compositions were relaxed again in cells eight times as large, in r²SCAN at the lower cutoff and with no new search. Some bare vacancies then gave their electrons to the band, and fell by 0.4 to 1.5 eV (30% of r²SCAN's gap or more), so the small cell can hold forms that a film wouldn't. They were all three neutral ones whose filled level lay within 0.3 eV of the conduction edge, three of 13 from there to 0.7, and seven of nine at +1 within 0.6, but none of 13 deeper forms. With electrons kept at the defect, 39 levels moved by 0.05 eV (root mean square; 4% of that gap), and 81 formation energies by 0.06, but 20 others, in which more than five atoms move over 0.5 Å, by 0.18 (15%). At the same structures, 16 r²SCAN levels differed in VASP by 0.04 eV, and 40 formation energies by 0.07 (root mean squares; 3 and 5% of the gap). From each method's conduction edge, 29 levels lay on average 0.57 eV higher in r²SCAN than in the RPA with G₀W₀'s edge, and 0.40 higher in HSE06 (19 and 14% of G₀W₀'s gap). DD-PBE0's and HISS's differed from the RPA's by 2 and 5% of it (root mean squares), though their gaps are 17% wider. Where the ionised vacancy barely stays at its site, how far it settles depends on the search. ", "lab_check": "We found no measured thermodynamic level or formation energy of this defect in an amorphous film, so those and their trends with composition are unchecked. In crystalline ZnO, each method makes the vacancy deep, with no stable +1 charge, as is observed. Its filled level's depth there was 32% (1.0 eV) less than its absorption peak's energy in HSE06, which misses our bar of 0.8 eV, and 9 to 11% less in DD-PBE0 and HISS. With no bar set, 53 neutral vacancies' filled levels in amorphous InGaZnO₄ were compared with the mean optical depths of states in two sorts of transistor, which were put down to vacancies only by comparison with DFT. On average HSE06's were 17 and 31% too shallow, DD-PBE0's 36 and 13% too deep, and HISS's within 15%. HSE06's gap of amorphous InGaZnO₄ is 21% under measured ones, and DD-PBE0's and HISS's are 8 to 9% over.", "cell": {"atoms": "In36 Ga24 Zn12 O102", "side_Å": 12.98, "film's_density_g/cm³": 6.15}, "site": "cell 5, site 110 (InGaZn), an O that was chosen at random, apart from its cell's others", "that_O_in_the_perfect_film": {"its_metals_(and_how_many_O_each_has)": "Ga at 1.91 Å (4 O), Zn at 2.00 Å (5 O), In at 2.09 Å (6 O)", "Bader_charge_e": -1.29, "electron's_potential_energy_over_the_mean_at_O_eV": 0.13, "atoms_within_3.5_Å_xyz": "O 0.00 0.00 0.00; Ga 0.58 1.67 -0.73; Zn 1.40 -1.29 0.61; In -1.29 -1.30 -1.01; Zn -1.06 1.38 1.87; O -0.34 2.68 0.55; O 2.41 1.50 -0.37; O 1.96 -1.71 -1.33; O -0.14 -2.91 0.22; O -2.56 0.31 -1.63; O -1.49 -0.30 2.72; O 0.95 -1.75 2.54; O -0.12 2.22 -2.39; O 1.53 1.29 2.59; In -1.22 -2.29 2.12; O -0.59 -1.05 -3.14"}, "cell's_gap_eV": {"r²SCAN": 1.36, "HSE06": 2.47, "DD-PBE0": 3.33, "HISS": 3.4, "HSE06, relaxed": 2.52}, "calculated_static_permittivity_in_the_correction": 14.0, "charges": [{"charge": "+2", "starting_structures": "28, of which 2 went to another place or bonding", "film's_change": {"furthest_move": "Zn by 0.72 Å", "move_over_0.5_Å": "1 Zn, 3 O and 1 Ga", "bonds_broken": "1 In–O, 1 Ga–O and 1 Zn–O", "bonds_made": "2 In–O, 2 Ga–O and 1 Zn–O"}, "atoms_within_3.5_Å_xyz": "In -1.34 -1.49 -1.01; O -0.42 2.38 0.43; Ga 0.82 2.20 -0.87; Zn -1.12 1.38 2.02; Zn 1.89 -1.82 0.80; O -0.14 -2.82 0.13; O 1.94 -1.70 -1.21; O 2.42 1.45 -0.35; O -2.44 0.22 -1.46; O -1.58 -0.39 2.59; O 0.99 -1.76 2.55; O -0.54 -1.05 -3.05; O 1.61 1.26 2.60; O 0.00 2.28 -2.53; In -1.21 -2.42 2.17", "formation_energy_eV": {"r²SCAN": 3.04, "HSE06": 3.16, "DD-PBE0": 3.92, "HISS": 4.13, "HSE06, relaxed": 3.21}, "of_which_the_images'_correction_in_r²SCAN_eV": 0.35, "a_lower_form_one_hop_away": {"hop": "the vacancy moves", "barrier_in_r²SCAN_eV": 0.46, "formation_energy_eV": {"r²SCAN": 2.37, "HSE06": 2.46, "DD-PBE0": 3.22, "HISS": 3.43, "HSE06, relaxed": 2.46}}}, {"charge": "+1", "starting_structures": "5, of which 4 gave electrons to the conduction band", "trapped_electrons": {"of_the_highest_filled_level": "In with 5 O has 19% (and gains 0.29 e)"}, "film's_change": {"furthest_move": "Zn by 0.64 Å", "move_over_0.5_Å": "1 Zn and 1 Ga", "bonds_made": "1 Ga–O and 1 Zn–O"}, "trapped_electrons'_Kohn–Sham_level_eV": {"r²SCAN": -0.01, "HSE06": -0.27, "DD-PBE0": -0.95, "HISS": -0.53, "HSE06, relaxed": -0.7}, "formation_energy_eV": {"r²SCAN": 3.48, "HSE06": 3.46, "DD-PBE0": 3.89, "HISS": 4.21, "HSE06, relaxed": 3.45}, "of_which_the_images'_correction_in_r²SCAN_eV": 0.12}, {"charge": "0", "starting_structures": "34, of which 1 gave electrons to the conduction band", "trapped_electrons": {"of_the_highest_filled_level": "In with 4 O has 30% (and gains 0.82 e)"}, "film's_change": {"furthest_move": "Zn by 0.67 Å", "move_over_0.5_Å": "1 Zn, 2 O and 1 Ga", "bonds_broken": "2 In–O, 1 Ga–O and 1 Zn–O", "bonds_made": "2 In–O, 2 Ga–O and 1 Zn–O"}, "atoms_within_3.5_Å_xyz": "In -1.00 -1.00 -1.04; Ga 0.78 2.15 -0.88; O -0.40 2.50 0.46; Zn -1.11 1.37 1.94; Zn 1.76 -1.85 0.79; O 2.41 1.46 -0.36; O 1.91 -1.73 -1.25; O -0.10 -3.00 0.26; O -2.50 0.46 -1.71; O -1.62 -0.34 2.65; O 0.96 -1.80 2.59; O 1.60 1.25 2.60; In -1.25 -2.29 2.03; O -0.53 -0.97 -3.25; O -0.01 2.31 -2.55", "trapped_electrons'_Kohn–Sham_level_eV": {"r²SCAN": -0.03, "HSE06": -0.37, "DD-PBE0": -1.07, "HISS": -0.63, "HSE06, relaxed": -0.71}, "formation_energy_eV": {"r²SCAN": 3.61, "HSE06": 3.4, "DD-PBE0": 3.47, "HISS": 3.85, "HSE06, relaxed": 3.38}}], "level_(+2/0)_from_the_conduction_edge_eV": {"r²SCAN": 0.28, "HSE06": 0.12, "DD-PBE0": -0.22, "HISS": -0.14, "HSE06, relaxed": 0.08}, "that_level_with_the_lower_forms_one_hop_away_eV": {"r²SCAN": 0.62, "HSE06": 0.47, "DD-PBE0": 0.13, "HISS": 0.21, "HSE06, relaxed": 0.46}, "stable_charge_at_the_conduction_edge,_before_any_hop": {"r²SCAN": "+2", "HSE06": "+2", "DD-PBE0": "0", "HISS": "0", "HSE06, relaxed": "+2"}, "those_methods_agree_on_it": false, "levels_with_every_charge_at_the_chosen_site_eV": {"(+2/+1)": {"r²SCAN": 0.44, "HSE06": 0.31, "DD-PBE0": -0.03, "HISS": 0.08, "HSE06, relaxed": 0.24}, "(+1/0)": {"r²SCAN": 0.13, "HSE06": -0.06, "DD-PBE0": -0.42, "HISS": -0.36, "HSE06, relaxed": -0.08}}, "correlation_energy_U_there,_the_second_electron's_level_less_the_first's_eV": {"r²SCAN": -0.31, "HSE06": -0.37, "DD-PBE0": -0.39, "HISS": -0.44, "HSE06, relaxed": -0.32}, "notes": ["At charge +1, in r²SCAN, HSE06 and HISS, the highest filled level lies over the conduction edge or within 0.6 eV of it, so in a larger cell the band may take its electrons.", "At charge 0, in r²SCAN, the highest filled level lies over the conduction edge or within 0.3 eV of it, so in a larger cell the band may take its electrons.", "At charge 0, r²SCAN's search found a way under 0.2 eV high on which it gives electrons to the conduction band.", "In DD-PBE0 and HISS, the other charge is the stable one after that hop."], "note_on_the_runs": "A run of rough relaxations has up to four, with the time of all and the steps of the longest.", "run_times": ["rough r²SCAN relaxations of a search, in our DFT code, 37 runs (173 to 174 atoms): 57 to 2,270 s each on 4 vCPUs (AMD EPYC, Intel Xeon).", "relaxations with a learned potential, and not DFT, 2 runs (173 atoms): 7 to 9 s each on one shared H100.", "r²SCAN relaxation and single point, in our DFT code, 6 runs (173 to 174 atoms): 168 to 246 s each on 8 vCPUs (AMD EPYC).", "single points in HSE06, DD-PBE0, HISS, with the search for lower states, in our DFT code, 3 runs (173 to 174 atoms): 41 to 46 s each on one H100.", "HSE06 relaxation and single point, in our DFT code, 3 runs (173 to 174 atoms): 25 to 33 s each on one H100.", "single points in HSE06, DD-PBE0, HISS, with the search for lower states, in our DFT code (173 atoms): 6,648 s on 16 vCPUs (Intel Xeon).", "HSE06 relaxation and single point, in our DFT code (173 atoms): 1,416 s on 16 vCPUs (AMD EPYC).", "the molecule O₂ in each method, in our DFT code (2 atoms): 291 s on 8 vCPUs (AMD EPYC).", "r²SCAN force constants by finite differences, in our DFT code (174 atoms): 581 s on 8 vCPUs (Intel Xeon).", "single points in r²SCAN, HSE06, DD-PBE0, HISS, with the search for lower states, in our DFT code (174 atoms): 139 s on one H100.", "single points in HSE06, with the search for lower states, in our DFT code (174 atoms): 41 s on one H100."]}